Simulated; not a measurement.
{"formula": "C10H15NO2S", "space_group": "P2_1", "property": "relaxed structure and formation energy", "method": {"name": "r²SCAN+rVV10", "program": "dft", "known_error": "On molecular and organic crystals with hydrogen in our tests, none with a Hubbard U, it put 14 formation energies 0.1 eV per atom below their measured enthalpies, and made volumes 5% too small, on average. Its competing phases and elements may have used any of our builds. Put on one zero, their energies agreed within 0.13 meV per atom in nine of ten, but about one magnetic run in fifty ended in another state."}, "notes": ["The hull is built from a list of measured and predicted phases of these elements, in the same method. Most of those were relaxed by a learned potential and then loosely by DFT, which in a few left the potential's cell as it was.", "The formation energy leaves out zero-point energy, which matters with so much hydrogen.", "The cohesive energy is relative to free atoms, and not to free molecules.", "An organic compound can lie far above the hull and still keep, since its bonds change only over high barriers.", "The groups are judged by their atoms' distances, and leave out bonds to metals.", "A label such as C1 counts that element's sites, in the structure's order.", "The formation energy is relative to graphite, H₂ molecules, O₂ molecules, N₂ molecules and orthorhombic S₈.", "Our list of phases has no other structure of this formula, so none was compared.", "In a crystal of molecules, the gap in r²SCAN+rVV10 was typically 35 to 45% narrower than by G₀W₀ in our tests."], "structure": {"cell": {"a": 7.867, "b": 7.268, "c": 8.736, "beta": 94.41}, "sites": [["C", "2a", 0.0147, -0.008, 0.2838], ["C", "2a", 0.1021, 0.5313, 0.8631], ["C", "2a", 0.1113, 0.5, 0.5971], ["C", "2a", 0.1485, 0.7369, 0.8577], ["C", "2a", 0.2555, 0.226, 0.808], ["C", "2a", 0.272, 0.4341, 0.8294], ["C", "2a", 0.2699, 0.7457, 0.7265], ["C", "2a", 0.2841, 0.5411, 0.6763], ["C", "2a", 0.4222, 0.4727, 0.9454], ["C", "2a", 0.414, 0.4935, 0.5643], ["H", "2a", 0.0489, 0.4876, 0.9687], ["H", "2a", 0.0352, 0.8213, 0.8324], ["H", "2a", 0.0746, 0.8563, 0.2845], ["H", "2a", 0.117, 0.0926, 0.3047], ["H", "2a", 0.1583, 0.1843, 0.7187], ["H", "2a", 0.2112, 0.7833, 0.9666], ["H", "2a", 0.2236, 0.1627, 0.9157], ["H", "2a", 0.2203, 0.8327, 0.6313], ["H", "2a", 0.3773, 0.1673, 0.7799], ["H", "2a", 0.4024, 0.404, 0.0536], ["H", "2a", 0.3966, 0.7953, 0.7655], ["H", "2a", 0.4411, 0.6183, 0.9698], ["H", "2a", 0.4706, 0.358, 0.5855], ["H", "2a", 0.5146, 0.595, 0.5558], ["H", "2a", 0.4606, 0.9192, 0.0979], ["O", "2a", 0.3004, 0.6527, 0.2976], ["O", "2a", 0.3125, 0.3137, 0.3021], ["N", "2a", 0.0921, 0.4735, 0.4517], ["S", "2a", 0.2856, 0.4837, 0.3825]], "relaxed_in": "r²SCAN+rVV10", "before_relaxation": {"source": "a measured one from the Crystallography Open Database", "space_group": "P2_1", "cell": {"a": 7.721, "b": 7.75, "c": 9.053, "beta": 94.82}, "sites": [["C", "2a", 0.0306, 0, 0.2869], ["C", "2a", 0.0847, 0.5271, 0.8581], ["C", "2a", 0.1028, 0.5083, 0.6019], ["C", "2a", 0.1364, 0.7186, 0.8622], ["C", "2a", 0.2348, 0.2411, 0.7973], ["C", "2a", 0.2555, 0.434, 0.828], ["C", "2a", 0.2631, 0.731, 0.7426], ["C", "2a", 0.2763, 0.5423, 0.6852], ["C", "2a", 0.4073, 0.4593, 0.9456], ["C", "2a", 0.4114, 0.501, 0.5803], ["H", "2a", 0.03, 0.4985, 0.937], ["H", "2a", 0.036, 0.8045, 0.842], ["H", "2a", 0.092, 0.8695, 0.303], ["H", "2a", 0.098, 0.0825, 0.302], ["H", "2a", 0.15, 0.2125, 0.726], ["H", "2a", 0.194, 0.7415, 0.952], ["H", "2a", 0.206, 0.1755, 0.893], ["H", "2a", 0.231, 0.8045, 0.665], ["H", "2a", 0.343, 0.1875, 0.773], ["H", "2a", 0.368, 0.4095, 0.033], ["H", "2a", 0.377, 0.7625, 0.778], ["H", "2a", 0.425, 0.5895, 0.988], ["H", "2a", 0.464, 0.3785, 0.61], ["H", "2a", 0.483, 0.5795, 0.577], ["H", "2a", 0.498, 0.9165, 0.09], ["O", "2a", 0.304, 0.6541, 0.3238], ["O", "2a", 0.3173, 0.3393, 0.3244], ["N", "2a", 0.0884, 0.4855, 0.4622], ["S", "2a", 0.2877, 0.4958, 0.4024]]}}, "values": {"formation_energy_eV_per_atom": -0.206, "energy_above_hull_meV_per_atom": 166, "cohesive_energy_eV_per_atom": 4.54, "band_gap_eV": 4.98, "gap_is_direct": false, "least_direct_gap_eV": 5.01, "density_g_per_cm3": 1.42, "volume_Å3_per_atom": 8.59, "magnetic_order": "none", "covalent_groups_of_non_metals_per_formula_unit": {"C10H15NO2S": 1}, "dimensions_of_bonding": 0, "is_polar": true, "nearest_neighbours_Å": {"C–H": 1.09, "C–N": 1.28, "O–S": 1.44, "C–C": 1.49}, "neighbours": {"C1, C4 and C7": "2 H at 1.09 Å (107 to 108° apart) and 2 C at 1.49 to 1.56 Å (C–C–C 101 to 103°)", "C2": "1 H at 1.09 Å and 3 C (1 at 1.54, 1 at 1.55 and 1 at 1.56 Å)", "C3": "1 N at 1.28 Å and 2 C at 1.49 and 1.51 Å", "C5 and C9": "3 H at 1.09 Å and 1 C at 1.52 to 1.53 Å", "C6 and C8": "4 C at 1.51 to 1.56 Å", "C10": "2 H at 1.09 Å (110° apart), 1 C at 1.51 Å and 1 S at 1.82 Å (C–C–S 103°)", "H1, H2, H3, H4, H5, H6, H7, H8, H9, H10, H11, H12, H13, H14 and H15": "1 C at 1.09 Å", "O1 and O2": "1 S at 1.44 Å", "N": "1 C at 1.28 Å and 1 S at 1.68 Å (C–N–S 108°)", "S": "2 O at 1.44 Å (117° apart), 1 N at 1.68 Å and 1 C at 1.82 Å"}, "lowest_mixture_of_other_formulas": [{"formula": "CH4", "space_group": "I-43m", "share_of_atoms": 0.302, "formation_energy_eV_per_atom": -0.258, "structure_is_from": "the Materials Project"}, {"formula": "C", "share_of_atoms": 0.284}, {"formula": "H2O", "space_group": "R-3", "share_of_atoms": 0.207, "formation_energy_eV_per_atom": -1.067, "structure_is_from": "the Materials Project"}, {"formula": "(NH4)2S", "space_group": "Fm-3m", "share_of_atoms": 0.142, "formation_energy_eV_per_atom": -0.377, "structure_is_from": "OQMD"}, {"formula": "(NH4)2S5", "space_group": "P2_1/c", "share_of_atoms": 0.065, "formation_energy_eV_per_atom": -0.3, "structure_is_from": "the Materials Project"}], "energy_above_that_mixture_meV_per_atom": 166}, "measured": ["Measured at an unlisted temperature: a = 7.721 Å, b = 7.750 Å, c = 9.053 Å and β = 94.82° (Acta Crystallographica C, 1997; COD 2006655). The relaxed volume is 7.7% smaller. In the measured cell, the relaxed fractional coordinates put every atom but H within 0.27 Å of its measured place, and every H within 0.40 Å. A measured place of H is often rough, above all where it was found with X-rays, which hardly see H and put it too near the atom that it is bonded to."], "notes_on_the_results": {"notes": ["DFT reaches this structure both by itself and after a learned potential has taken the relaxation's first steps. No distortion of lower symmetry was looked for, except any that an order of spins or orbitals brings, so the crystal may be unstable against one.", "Its volume ends 8% smaller and its cell's b ends 6% shorter than in the measured structure from which it began. The calculation leaves out thermal and zero-point expansion.", "The strongest bonds, judged by their lengths, form separate C₁₀H₁₅O₂NS groups, and the shortest contact between those is H–O at 2.23 Å. Between atoms other than H it is C–O at 3.31 Å.", "No moments survive from a start with parallel spins.", "The band gap is indirect, from the zone-boundary point k = (0.5, 0.5, −0.5) to a point near k = (0, 0.21, 0). The least direct gap lies at the zone-boundary point k = (0.5, 0.5, −0.5). Here k is in the reciprocal axes of the conventional cell."]}, "run_times": {"relaxation_and_ground_state": ["The learned potential PET-MAD, first guess at the structure, which DFT may not use (58 atoms): 44 s on 4 vCPUs (Intel Xeon).", "r²SCAN+rVV10 single point, 2 runs (58 atoms, 3×3×3 k-mesh, spin-polarised): 12 to 26 s each on 16 vCPUs.", "r²SCAN+rVV10 relaxation, 5 runs (58 atoms): from 13 s (24 k-points, 2 steps) to 58 s (3×3×3 k-mesh, 12 steps) on 16 vCPUs (Intel Xeon), summing to 2.7 min.", "r²SCAN+rVV10 single point with band energies, 3 runs (58 atoms, 24 k-points): from 30 s (bands at 44 k-points) to 77 s (bands at 71 k-points) on 16 vCPUs (Intel Xeon), summing to 2.4 min.", "Together these used 93 vCPU-minutes."]}}